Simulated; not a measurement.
{"property": "hyperfine couplings of a paramagnetic defect, as ESR and ENDOR would see them", "host": "orthorhombic Si₂N₂O", "formula": "Si2N2O", "defect": "Zn on a site of Si", "symbol": "Zn_Si", "charge": 1, "spin_S": "3/2", "method": "Every coupling is calculated by DFT, and not measured, in the plane-wave PAW program VASP 6.6.1 (a patched build), with the tensors as in Szász, Hornos, Marsman and Gali (Phys. Rev. B 88, 075202). Each is under its method's name: the screened hybrid HSE06; DD-PBE0, an unscreened hybrid with a share of 1/ε∞ = 0.311 of exact exchange (with ε∞ from r²SCAN in our DFT code); the meta-GGA r²SCAN; or the GGA PBEsol. With less exact exchange a trapped carrier tends to spread further. The cell has 160 sites, on r²SCAN's lattice from our DFT code, with the Γ point alone, a cutoff of 400 eV and the PAW files N, O, Si_GW and Zn_GW. The starting structure and the spin came from an earlier search over sites, shapes and spins, in r²SCAN and HSE06 in our DFT code. HSE06 relaxed it at that spin, aiming at forces under 0.05 eV/Å. Each method was then made self-consistent at that one structure and spin, from HSE06's orbitals. The contact term includes VASP's perturbative term for the core's polarisation at N and O, which VASP finds with a GGA's potential in every method. It leaves out the frozen core's polarisation at Si and Zn. No zero-field splitting is given, since this method can't give one for spins on heavier atoms or on separate anions. The calculation is scalar-relativistic, with no spin–orbit coupling, and so has no g shift and no orbital term. It has no vibrations either. Nuclear spins, moments and abundances are from EasySpin's table, after Stone (IAEA INDC(NDS)-0658 and 0650). For Zn the quadrupole moment is from Stone's later table (INDC(NDS)-0833).", "lab_check": "For nuclei other than transition-metal guests' own, the method passed its check against 73 measured couplings of 45 centres: HSE06's median error in a coupling's size was 7%, with 65 within 30%. DD-PBE0's was 7%, r²SCAN's 10% and PBEsol's 19%. HSE06's median error in 16 measured quadrupole couplings' sizes was 8%, and 58 of 71 centres had the point group of their source's model. Signs weren't checked, and many of the measured values were read from abstracts or from others' tables. Another 8 measured centres have no finished calculation.", "known_error": "In tests in HSE06 on a few centres, the largest coupling of the atom with the most spin changed by up to 7% in a cell twice as large (5 centres, in SiC, AlN, Si₃N₄ and HfO₂), by up to 3% with a higher cutoff and finer grids (9 centres), and by under 1% when relaxed further (10). In the first two of those tests, weaker couplings changed by up to 11% and 6%. All of those were at the Γ point. For five more centres in smaller cells of InGaZnO₄, In₂O₃ and ZnO, three of them at a mean-value point, the higher cutoff and finer grids changed none by over 4%. In narrower gaps the spin reaches further, and the errors are larger: for Se⁺ in Si, in PBEsol, 512 sites on a mesh changed the nearest Si's coupling by about 20%, and a weaker one by over a factor of two. Each PAW file was tested on a few small radicals or free ions, against all-electron X2C in PySCF in the same functional, with the coupling's operator by our own code. Each isotope below has VASP's error in a for the worst test with s-like spin, and for the worst with pure p or d spin, whose a comes from polarisation alone, where there was such a test. Those errors are percentages of the all-electron HSE06 value, and a positive one lies on the side away from zero. With p or d spin, much of r²SCAN's and PBEsol's difference from HSE06 in a is this error in the core's treatment, so b and the atoms' spins compare the functionals more fairly. The field gradients weren't tested in that way. Quadrupole couplings of B, Zn, Ga, Ge and In may be somewhat off. Searching 47 defects again, with three times the random moves, found a state that was over 0.1 eV lower at 5 of their 154 stable charges (3%), all in oxides.", "definitions": "Couplings are for H = S·A·I, with the state's whole spin S, and include the sign of the isotope's magnetic moment. The isotropic part a is the contact term. The axial part b is half of the dipolar principal value of largest size, so an axial tensor has a + 2b along its axis and a − b across it. At g = 2, 28.0 MHz splits a line by 1 mT. Vzz is the electric field gradient's principal value of largest size, and η is |Vxx − Vyy|/|Vzz|. In the methods other than HSE06, b and Vzz are from the principal values whose axes lie nearest to HSE06's. An atom's spin is the net spin, in electrons, of all the space that is nearer to it than to any other atom, so a vacancy's is shared among its neighbours. The parts by angular momentum are those within its PAW sphere, which misses much of a diffuse orbital and can take in some of a neighbour's. Places are in Å from the defect's middle. They and the axes are in the Cartesian frame of the primitive cell below. A small v is a vacancy.", "notes": ["Another state, with Sz = 1/2, was relaxed too, and in HSE06 lies 0.02 eV above this one. That one has opposed spins, and so is a mixture of spin states, whose own energies usually lie further apart.", "Its relaxation ended with a force of 0.07 eV/Å."], "structure_in_HSE06": {"in_words": "One Zn lies on a 4-fold site of Si, with 1 O at 1.81 Å and 3 N at 1.92 to 1.97 Å.", "atoms_as_element_x_y_z_spin": ["Zn 0.00 0.00 0.00 0.04", "O -1.65 0.57 0.47 0.05", "N 0.61 -0.24 -1.80 0.80", "N 1.20 1.30 0.86 0.85", "N 0.59 -1.68 0.84 0.81"]}, "spin_on_all_atoms_by_element": {"HSE06": {"N": 2.73, "O": 0.22, "Si": 0.01, "Zn": 0.04}, "DD-PBE0": {"N": 2.76, "O": 0.19, "Si": 0.01, "Zn": 0.04}, "r²SCAN": {"N": 2.67, "O": 0.28, "Si": -0.01, "Zn": 0.07}, "PBEsol": {"N": 2.51, "O": 0.36, "Si": 0.03, "Zn": 0.1}}, "isotopes": {"⁶⁷Zn": {"I": "5/2", "γ/2π_MHz/T": 2.669, "Q_barn": 0.122, "natural_abundance_percent": 4.1, "tests_on_radicals": {"with s-like spin": {"all_electron_a_in_HSE06_MHz": 577, "VASP's_error_percent": {"HSE06": -2, "r²SCAN": -1, "PBEsol": 0}}, "VASP's_error_in_b_in_HSE06_percent": 3}}, "¹⁴N": {"I": "1", "γ/2π_MHz/T": 3.078, "Q_barn": 0.02044, "natural_abundance_percent": 99.632, "tests_on_radicals": {"with s-like spin": {"all_electron_a_in_HSE06_MHz": 127, "VASP's_error_percent": {"HSE06": 2, "r²SCAN": 13, "PBEsol": 5}}, "with pure p spin": {"all_electron_a_in_HSE06_MHz": 26.2, "VASP's_error_percent": {"HSE06": 6, "r²SCAN": 67, "PBEsol": 22}}, "VASP's_error_in_b_in_HSE06_percent": 3}}, "²⁹Si": {"I": "1/2", "γ/2π_MHz/T": -8.465, "natural_abundance_percent": 4.6832, "tests_on_radicals": {"with s-like spin": {"all_electron_a_in_HSE06_MHz": -416, "VASP's_error_percent": {"HSE06": 1, "r²SCAN": -5, "PBEsol": 2}}, "with pure p spin": {"all_electron_a_in_HSE06_MHz": -145, "VASP's_error_percent": {"HSE06": 3, "r²SCAN": -15, "PBEsol": 8}}, "VASP's_error_in_b_in_HSE06_percent": -1}}, "¹⁷O": {"I": "5/2", "γ/2π_MHz/T": -5.774, "Q_barn": -0.0256, "natural_abundance_percent": 0.038, "tests_on_radicals": {"with s-like spin": {"all_electron_a_in_HSE06_MHz": -275, "VASP's_error_percent": {"HSE06": 3, "r²SCAN": 15, "PBEsol": 6}}, "with pure p spin": {"all_electron_a_in_HSE06_MHz": -58.8, "VASP's_error_percent": {"HSE06": 5, "r²SCAN": 69, "PBEsol": 19}}, "VASP's_error_in_b_in_HSE06_percent": 2}}}, "about_the_shells": "No symmetry was imposed on the runs. The approximate point group has those of the crystal's operations that keep the nearby atoms within 0.07 Å (0.2 Å in a flexible network, if its bonds match), and the main spins and their couplings within 15%, in HSE06 or on a mesh if one was run. Spins and tensors are averaged over it, since the supercell and its k-point often have less symmetry than the defect. Where they split like nuclei by more than that, the group found is too low. A shell is the nuclei of one element that lie about as far from the defect's middle and whose principal values match within about 5% of the largest, by symmetry or by chance. Its values are their mean, and its place, neighbours and axis are those of one of them. Only the defect's own atoms, those with the most spin and the most strongly coupled are given, and none that lies nearly as close to the defect's image in the next cell. The values are for one frozen structure, whose spin can be gathered on fewer atoms than ESR finds. A real centre that hops or tunnels between like distortions shows their average, and one on another of the host's sites may differ.", "approximate_point_group": "C1", "shells": [{"nucleus": "⁶⁷Zn", "count": 1, "role": "the defect's own", "place_Å": "0.00 0.00 0.00", "from_the_nearest_atom_with_the_most_spin_Å": 1.97, "neighbours": "1 O at 1.81 Å and 3 N at 1.92 to 1.97 Å", "spin_on_each_atom": {"HSE06": 0.043, "DD-PBE0": 0.035, "r²SCAN": 0.069, "PBEsol": 0.103}, "spin_in_its_sphere_in_HSE06": {"s": -0.014, "p": -0.022, "d": 0.076}, "isotropic_a_MHz": {"HSE06": -19.4, "DD-PBE0": -19.5, "r²SCAN": -20.0, "PBEsol": -15.0}, "axial_b_MHz": {"HSE06": 1.65, "DD-PBE0": 1.44, "r²SCAN": 2.4, "PBEsol": 2.88}, "principal_values_in_HSE06_MHz": [-21.9, -20.2, -16.1], "axis_of_b_in_HSE06": "0.96 -0.28 -0.07", "quadrupole_coupling_eQVzz/h_MHz": {"HSE06": -16.3, "DD-PBE0": -17.2, "r²SCAN": -13.9, "PBEsol": -13.3}, "η_in_HSE06": 0.5}, {"nucleus": "¹⁴N", "count": 2, "role": "the one with the most spin in HSE06", "place_Å": "1.20 1.30 0.86", "neighbours": "2 Si at 1.74 to 1.75 Å and 1 Zn at 1.97 Å", "spin_on_each_atom": {"HSE06": 0.829, "DD-PBE0": 0.854, "r²SCAN": 0.769, "PBEsol": 0.632}, "spin_in_its_sphere_in_HSE06": {"s": 0.021, "p": 0.533}, "isotropic_a_MHz": {"HSE06": 10.4, "DD-PBE0": 10.9, "r²SCAN": 17.8, "PBEsol": 7.15}, "core's_part_of_a_in_HSE06_MHz": -12.9, "axial_b_MHz": {"HSE06": 12.5, "DD-PBE0": 12.9, "r²SCAN": 11.6, "PBEsol": 8.67}, "principal_values_in_HSE06_MHz": [35.4, -2.78, -1.45], "axis_of_b_in_HSE06": "0.89 -0.39 -0.22", "quadrupole_coupling_eQVzz/h_MHz": {"HSE06": 4.83, "DD-PBE0": 5.05, "r²SCAN": 4.26, "PBEsol": 2.8}, "η_in_HSE06": 0.34}, {"nucleus": "¹⁴N", "count": 1, "place_Å": "0.61 -0.24 -1.80", "from_the_nearest_atom_with_the_most_spin_Å": 3.02, "neighbours": "2 Si at 1.74 to 1.75 Å and 1 Zn at 1.92 Å", "spin_on_each_atom": {"HSE06": 0.796, "DD-PBE0": 0.827, "r²SCAN": 0.714, "PBEsol": 0.565}, "spin_in_its_sphere_in_HSE06": {"s": 0.019, "p": 0.51}, "isotropic_a_MHz": {"HSE06": 8.64, "DD-PBE0": 9.22, "r²SCAN": 15.1, "PBEsol": 4.86}, "core's_part_of_a_in_HSE06_MHz": -12.3, "axial_b_MHz": {"HSE06": 12.4, "DD-PBE0": 12.9, "r²SCAN": 11.4, "PBEsol": 8.46}, "principal_values_in_HSE06_MHz": [33.5, -4.0, -3.59], "axis_of_b_in_HSE06": "0.84 -0.41 0.35", "quadrupole_coupling_eQVzz/h_MHz": {"HSE06": 4.84, "DD-PBE0": 5.09, "r²SCAN": 4.18, "PBEsol": 2.74}, "η_in_HSE06": 0.36}, {"nucleus": "²⁹Si", "count": 3, "place_Å": "1.49 1.07 2.56", "from_the_nearest_atom_with_the_most_spin_Å": 1.74, "neighbours": "1 O at 1.61 Å and 3 N at 1.70 to 1.74 Å", "spin_on_each_atom": {"HSE06": -0.001, "DD-PBE0": -0.001, "r²SCAN": -0.005, "PBEsol": 0.0}, "spin_in_its_sphere_in_HSE06": {"s": -0.004, "p": -0.009, "d": 0.004}, "isotropic_a_MHz": {"HSE06": 10.0, "DD-PBE0": 10.3, "r²SCAN": 10.3, "PBEsol": 7.94}, "axial_b_MHz": {"HSE06": 0.16, "DD-PBE0": 0.15, "r²SCAN": 0.16, "PBEsol": 0.15}, "principal_values_in_HSE06_MHz": [10.3, 9.97, 9.72], "axis_of_b_in_HSE06": "0.82 -0.26 -0.51"}, {"nucleus": "¹⁷O", "count": 1, "place_Å": "-1.65 0.57 0.47", "from_the_nearest_atom_with_the_most_spin_Å": 2.97, "neighbours": "1 Si at 1.58 Å and 1 Zn at 1.81 Å", "spin_on_each_atom": {"HSE06": 0.054, "DD-PBE0": 0.043, "r²SCAN": 0.081, "PBEsol": 0.115}, "spin_in_its_sphere_in_HSE06": {"s": 0.002, "p": 0.05}, "isotropic_a_MHz": {"HSE06": -4.36, "DD-PBE0": -4.83, "r²SCAN": -4.85, "PBEsol": -1.83}, "core's_part_of_a_in_HSE06_MHz": 2.67, "axial_b_MHz": {"HSE06": -2.96, "DD-PBE0": -2.4, "r²SCAN": -4.42, "PBEsol": -5.31}, "principal_values_in_HSE06_MHz": [-10.3, -1.85, -0.95], "axis_of_b_in_HSE06": "0.86 -0.34 -0.39", "quadrupole_coupling_eQVzz/h_MHz": {"HSE06": -4.0, "DD-PBE0": -3.87, "r²SCAN": -4.08, "PBEsol": -4.28}, "η_in_HSE06": 0.55}, {"nucleus": "²⁹Si", "count": 3, "place_Å": "0.15 -1.78 -2.48", "from_the_nearest_atom_with_the_most_spin_Å": 3.36, "neighbours": "1 O at 1.61 Å and 3 N at 1.70 to 1.75 Å", "spin_on_each_atom": {"HSE06": 0.0, "DD-PBE0": 0.0, "r²SCAN": -0.003, "PBEsol": 0.002}, "spin_in_its_sphere_in_HSE06": {"s": -0.003, "p": -0.008, "d": 0.004}, "isotropic_a_MHz": {"HSE06": 9.3, "DD-PBE0": 9.75, "r²SCAN": 9.21, "PBEsol": 6.6}, "axial_b_MHz": {"HSE06": 0.13, "DD-PBE0": 0.12, "r²SCAN": 0.12, "PBEsol": 0.14}, "principal_values_in_HSE06_MHz": [9.56, 9.28, 9.07]}, {"nucleus": "¹⁷O", "count": 1, "place_Å": "3.05 0.72 -2.13", "from_the_nearest_atom_with_the_most_spin_Å": 3.57, "neighbours": "2 Si at 1.61 to 1.64 Å", "spin_on_each_atom": {"HSE06": 0.026, "DD-PBE0": 0.024, "r²SCAN": 0.028, "PBEsol": 0.029}, "spin_in_its_sphere_in_HSE06": {"s": 0.002, "p": 0.022}, "isotropic_a_MHz": {"HSE06": -4.85, "DD-PBE0": -5.12, "r²SCAN": -4.8, "PBEsol": -3.27}, "core's_part_of_a_in_HSE06_MHz": 1.17, "axial_b_MHz": {"HSE06": -1.53, "DD-PBE0": -1.45, "r²SCAN": -1.66, "PBEsol": -1.6}, "principal_values_in_HSE06_MHz": [-7.9, -3.46, -3.19], "axis_of_b_in_HSE06": "0.58 0.72 -0.39", "quadrupole_coupling_eQVzz/h_MHz": {"HSE06": -5.08, "DD-PBE0": -5.15, "r²SCAN": -4.74, "PBEsol": -4.6}, "η_in_HSE06": 0.27}, {"nucleus": "¹⁷O", "count": 1, "place_Å": "3.04 -2.48 0.26", "from_the_nearest_atom_with_the_most_spin_Å": 2.64, "neighbours": "2 Si at 1.61 to 1.64 Å", "spin_on_each_atom": {"HSE06": 0.025, "DD-PBE0": 0.023, "r²SCAN": 0.027, "PBEsol": 0.03}, "spin_in_its_sphere_in_HSE06": {"s": 0.002, "p": 0.022}, "isotropic_a_MHz": {"HSE06": -4.33, "DD-PBE0": -4.64, "r²SCAN": -4.14, "PBEsol": -2.45}, "core's_part_of_a_in_HSE06_MHz": 1.16, "axial_b_MHz": {"HSE06": -1.59, "DD-PBE0": -1.5, "r²SCAN": -1.75, "PBEsol": -1.68}, "principal_values_in_HSE06_MHz": [-7.52, -2.79, -2.7], "axis_of_b_in_HSE06": "-0.55 0.72 0.42", "quadrupole_coupling_eQVzz/h_MHz": {"HSE06": -5.12, "DD-PBE0": -5.19, "r²SCAN": -4.78, "PBEsol": -4.63}, "η_in_HSE06": 0.23}], "agreement_between_methods": {"about": "Each is against HSE06. The overlap is 1 − Σ|s − s′|/Σ(|s| + |s′|) over all atoms, and is 1 where their spins are the same. The counts and the mean are over the shells above that have a principal value of 5 MHz or more in HSE06, and the mean is of the changes' sizes, in the principal value whose axis lies nearest to that of HSE06's largest.", "DD-PBE0": {"overlap_of_the_atoms'_spins": 0.97, "shells_with_the_same_sign_of_a": "8 of 8", "same_strongest_shell": true, "mean_change_in_the_largest_principal_value_percent": 3}, "r²SCAN": {"overlap_of_the_atoms'_spins": 0.93, "shells_with_the_same_sign_of_a": "8 of 8", "same_strongest_shell": true, "mean_change_in_the_largest_principal_value_percent": 10}, "PBEsol": {"overlap_of_the_atoms'_spins": 0.79, "shells_with_the_same_sign_of_a": "8 of 8", "same_strongest_shell": true, "mean_change_in_the_largest_principal_value_percent": 24}}, "host_crystal": {"space_group": "Cmc2_1", "primitive_cell_Å": ["0.0000 0.0000 4.8559", "4.4423 2.7505 0.0000", "-4.4423 2.7505 0.0000"], "supercell_matrix": [[-2, 2, 1], [-2, -2, -1], [0, -2, 1]], "nearest_image_Å": 13.5}, "run_times": ["a rough start in PBEsol or PBEsol+U, an HSE06 relaxation, and the couplings in HSE06 and then in the three other methods, in VASP (160 atoms): 5,057 s on 16 vCPUs (Intel Xeon).", "a rough start in PBEsol or PBEsol+U and an HSE06 relaxation of the other state, in VASP (160 atoms): 3,658 s on 16 vCPUs (AMD EPYC)."]}